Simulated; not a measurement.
{"formula": "CaInUCl6", "space_group": "P-31c", "property": "orbital make-up of the electronic states", "method": {"name": "r²SCAN+U (U = 1 eV on uranium), with Löwdin's projections of the states", "program": "dft", "known_error": "We haven't tested it with a U on an f shell, and without a U another choice of orbitals often changes a share by 10 to 60% of itself, and typically moves a centre by 0.1 eV, or by 0.3 for an early metal's d and 0.7 for a metal's p."}, "notes": ["The DFT code projects the states on free atoms' orbitals, made orthogonal by Löwdin's method, and our own script averages over energy, so counts and shares are approximate.", "A shell's centre is the mean energy of the middle 80% of its filled states, over all its element's atoms, and its marks are the means around their 10% and 90% points. Its count includes its share of the bonds, so a formally empty shell has one too.", "Energies are from the valence-band top, and states are counted down to −12 eV, or −17 for In 5s, In 5p, U 6d and Cl 3p. A shell may have gaps between its marks, so its centre is a mean and needn't be a level. Weight in a distant band can pull a mark far out, and the centre too.", "The U lowers the filled states of the shell that it acts on and raises the empty ones, so these figures depend on its size.", "In reality the 5f states of U are much changed by spin–orbit coupling and by correlation, which are left out, so their figures are only a rough guide.", "The shares of the highest filled and the lowest empty state are means over any states that are degenerate with them. Those within 0.3 eV can differ, since a flatter band nearby can outweigh that state.", "The rest of the states lies in shells that aren't named, such as most elements' outer s, or in no orbital, as between the atoms. Most metals' empty p shells aren't projected on, so their neighbours' counts and shares take in part of that weight.", "The empty d shell of Ca is projected on for the shares, and not for the counts.", "The d shells of Ca and U are wide enough to take in part of the neighbours' states, so their weight in the filled states can be too high.", "These states are calculated without spin–orbit coupling, which would split In 5p.", "The remaining notes are on the crystal's structure and ground state.", "The ground state's moments on uranium are the spins alone, without the orbital moments that spin–orbit coupling brings. The real moments on uranium, and their order, may be quite different, or they may vanish.", "In our tests on UO₂, CeO₂ and CeF₃, the gap in r²SCAN+U was about 1 to 3 eV too narrow (against the measured gaps in Chen and Kaltsoyannis, J. Phys. Chem. C 126, 11426, 2022; Lukens et al., Chemical Science, 2023; and Itoh et al., Journal of Luminescence, 2009).", "With spin–orbit coupling a gap in r²SCAN+U is usually too narrow, so it needn't be nearer the real one than the gap without.", "r²SCAN+U can choose the wrong magnetic order, or give one to a crystal that really has none."], "caution": "The crystal's structure or ground state is in some doubt; see the notes after the results.", "values": {"filled_shells": {"In 5s": {"electrons_per_atom": 2.0, "centre_eV": -3.37, "lower_mark_eV": -5.7, "upper_mark_eV": -1.9}, "In 5p": {"electrons_per_atom": 0.6, "centre_eV": null, "lower_mark_eV": null, "upper_mark_eV": -3.8}, "U 6d": {"electrons_per_atom": 1.6, "centre_eV": null, "lower_mark_eV": null, "upper_mark_eV": -3.8}, "U 5f": {"electrons_per_atom": 3.2, "centre_eV": -0.06, "lower_mark_eV": -2.1, "upper_mark_eV": 0.0}, "Cl 3p": {"electrons_per_atom": 5.5, "centre_eV": -4.11, "lower_mark_eV": -5.0, "upper_mark_eV": -3.4}}, "shares_within_0.3_eV_of_the_valence_band_top_percent": {"U 5f": 96, "Cl 3p": 3}, "shares_within_0.3_eV_of_the_conduction_band_bottom_percent": {"U 5f": 54, "U 6d": 16, "In 5p": 15, "Ca 3d": 7, "Cl 3p": 3, "the rest": 4}, "shares_of_the_highest_filled_state_percent": {"U 5f": 93, "Cl 3p": 4, "In 5s": 1, "the rest": 2}, "shares_of_the_lowest_empty_state_percent": {"U 6d": 33, "In 5p": 28, "U 5f": 22, "Ca 3d": 10, "Cl 3p": 3, "the rest": 4}, "other_spins_edge_below_the_valence_band_top_eV": 1.67, "other_spins_edge_above_the_conduction_band_bottom_eV": 0.28, "top_and_bottom_have_opposite_spins": false}, "structure": {"cell": {"a": 7.248, "c": 13.23}, "sites": [["Ca", "2c", "1/3", "2/3", 0.25], ["In", "2b", 0, 0, 0], ["U", "2d", "2/3", "1/3", 0.25], ["Cl", "12i", 0.0037, 0.3706, 0.1344]], "relaxed_in": "r²SCAN+U (U = 1 eV on uranium)", "starting_structure": "a calculated one from the Alexandria database"}, "ground_state": {"method": "r²SCAN+U", "program": "dft", "energy_above_hull_meV_per_atom": 45, "magnetic_order": "ferromagnetic", "kind_of_order_is_decided_in_this_method": false}, "notes_on_the_results": {"notes": ["Part of In 5p lies far down, among the s bands, which pull its lower mark down to −16.1 eV, and can pull its centre too, which comes out at −6.34 eV, so neither is given as a value.", "Part of U 6d lies far down, among the s bands, which pull its lower mark down to −16.3 eV, and can pull its centre too, which comes out at −6.61 eV, so neither is given as a value.", "The remaining notes are on the crystal's structure and ground state.", "The magnetic order is undecided, since the lowest states are too close to rank with confidence. The spins lie 7.2 Å or more apart and hardly couple, so they would be paramagnetic at all but the lowest temperatures.", "The gap depends on the order: in r²SCAN+U and on the same k-points, another state, with opposed spins and no net moment, has a gap that is 0.07 eV wider.", "The electrons with a U may settle in several states, and this is the lowest that a search found in this cell."]}, "run_times": {"this_property": ["r²SCAN+U single point with density of states, 2 runs (18 atoms, 48 k-points, 405-point k-mesh for the density of states, spin-polarised): 98 s to 2.3 min each on 16 vCPUs (Intel Xeon).", "Of these, the runs added for the analysis of the shells (methods run: r²SCAN+U) used 37 vCPU-minutes.", "Of these, the runs added for the analysis of the band edges (methods run: r²SCAN+U) used 26 vCPU-minutes.", "A calculation may also rest on runs that weren't added for it."]}}